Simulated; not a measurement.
{"formula": "ScMn6AlGe5", "space_group": "P-6m2", "property": "Bader charges", "method": {"name": "r²SCAN, with Bader's analysis of the density", "program": "our DFT code", "known_error": "In our tests on over 100 crystals, our DFT code's and VASP's mean charges of an element differed by 0.01 e in the median, and by about 0.3 e at most, in perchlorates, where our DFT code's match a calculation with all the electrons."}, "notes": ["Sites are numbered by element in the order of the structure's list, and are given only where an element's atoms differ by 0.05 e or more.", "A range is over the atoms of one site, which the magnetic order or its distortion makes unlike.", "A Bader charge is not an oxidation state: in a salt it's usually smaller, and in an alloy it also counts how the atoms share the space.", "Our own script averages the atoms' charges, and gives any maximum of the density on a bond between two like atoms of a non-metal or metalloid to those atoms.", "Electrons between the atoms, as in an electride, count as an atom's unless the density has a maximum there.", "The remaining notes are on the crystal's structure and ground state.", "r²SCAN can give a metal moments that are too large, or that the real one lacks, and can choose the wrong order.", "r²SCAN's large moments on Mn made several metals' volumes over 5% too large in our tests."], "caution": "The crystal's structure or ground state is in some doubt; see the notes after the results.", "values": {"mean_charges_e": {"Sc": 1.56, "Mn": 0.13, "Al": 1.02, "Ge": -0.68}, "charges_of_unlike_sites_e": {"Mn": {"from": 0.11, "to": 0.18}, "Ge1": -0.89, "Ge2": -0.89, "Ge3": -0.56, "Ge4": -0.53}, "mean_basin_volumes_Å3": {"Sc": 11.2, "Mn": 12.6, "Al": 10.6, "Ge": 18.6}}, "structure": {"cell": {"a": 5.157, "c": 8.246}, "sites": [["Sc", "1a", 0, 0, 0], ["Mn", "6n", 0.5009, 0.4991, 0.2474], ["Al", "1d", "1/3", "2/3", 0.5], ["Ge", "1c", "1/3", "2/3", 0], ["Ge", "1e", "2/3", "1/3", 0], ["Ge", "1f", "2/3", "1/3", 0.5], ["Ge", "2g", 0, 0, 0.341]], "relaxed_in": "r²SCAN", "starting_structure": "a calculated one, made by putting other elements into a structure from the Materials Project or the Crystallography Open Database and relaxing it with the learned potential PET-OMat"}, "ground_state": {"method": "r²SCAN", "program": "our DFT code", "energy_above_hull_meV_per_atom": 26, "magnetic_order": "antiferromagnetic"}, "notes_on_the_results": {"notes": ["The remaining notes are on the crystal's structure and ground state.", "In its magnetic order, a distortion shifts atoms by up to 0.09 Å, which is averaged out in the structure that is given."]}, "run_times": {"this_property": ["Our DFT code, r²SCAN single point with Bader charges (26 atoms, 300 k-points, spin-polarised): 2.4 min on 16 vCPUs (AMD EPYC)."]}}